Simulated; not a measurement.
{"formula": "TaV4Ga3", "space_group": "Immm", "property": "magnetic ground state among collinear orders", "method": {"name": "r²SCAN", "program": "dft", "known_error": "On metals of V to Ni other than oxides and halides in our tests, it told rightly whether a magnet has a net moment or is an antiferromagnet in 82 of 96, made strong magnets' net moments 14% too large on average, and gave moments to 13 of 22 that have no magnetic order. Its competing phases and elements may have used any of our builds. Put on one zero, their energies agreed within 0.13 meV per atom in nine of ten, but about one magnetic run in fifty ended in another state."}, "notes": ["The moments are spins alone, and a site's is that within a sphere whose radius is about 0.4 of its atom's shortest bond.", "A label such as V1 counts that element's sites, in the structure's order.", "The values with spin–orbit coupling rest on a further run, with no atom moved and the spins started along c. All the others leave it out.", "Plain r²SCAN's moments in the antiferromagnetic metals that we tested were about right where the measured ones are large, but 1 to 2 μB too high where those are about 2 μB or less. Plain r²SCAN also gives moments, small or large, to many metals that have no magnetic order."], "caution": "Some of these results are doubtful; see the notes after them.", "structure": {"cell": {"a": 3.458, "b": 4.114, "c": 16.133}, "sites": [["Ta", "2a", 0, 0, 0], ["V", "4i", 0, 0, 0.2421], ["V", "4j", 0.5, 0, 0.127], ["Ga", "2c", 0.5, 0.5, 0], ["Ga", "4j", 0.5, 0, 0.3659]], "relaxed_in": "r²SCAN", "starting_structure": "a calculated one from the Alexandria database"}, "values": {"magnetic_order": "antiferromagnetic", "kind_of_order_is_decided_in_this_method": true, "net_moment_μB_per_formula_unit": 0.0, "site_moments_μB": {"V1": [0.04, -0.04], "V2": [0.6, -0.6]}, "with_spin_orbit": {"sizes_of_spin_moments_μB": {"V": {"from": 0.06, "to": 0.58}}}, "without_it_on_the_same_k_points": {"sizes_of_spin_moments_μB": {"V": {"from": 0.06, "to": 0.59}}}, "list_of_orders": [{"order": "the ground state's order (spins opposed in all of the V2–V2 pairs at 3.43 Å)", "energy_meV_per_magnetic_atom": -5.5}, {"order": "no moments", "energy_meV_per_magnetic_atom": 0}]}, "ground_state": {"method": "r²SCAN", "program": "dft", "energy_above_hull_meV_per_atom": 89}, "notes_on_the_results": {"notes": ["By their coarse meshes of k-points, the list's energies can be several meV off.", "Spins are opposed in all of the V2–V2 pairs at 3.46 Å and in all at 4.10 Å. Only some starts reach its moments, and DFT often gives such a metal moments that the real one lacks, so this one's may not be real.", "This is the lowest state found from 13 collinear starts. The list's distances and energies, per magnetic atom, are from rougher runs with fewer k-points, on the structure relaxed from parallel spins. With the two compared states relaxed and with the full k-points, this state lies 7.1 meV per magnetic atom below the state without moments. The atoms that count as magnetic here are half of the V."]}}